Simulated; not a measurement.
{"formula": "CoBr2", "space_group": "P-3m1", "property": "the electronic and static permittivities, Born charges and optical vibrations at Γ", "method": {"name": "the dielectric response, starting from the crystal as relaxed in B3LYP", "program": "our DFT code", "run_in": "B3LYP", "as_run": ["Our DFT code calculated the response to a field and the vibrations at Γ by perturbation theory in B3LYP, for the relaxed crystal, in its magnetic order."], "by_quantity": ["birefringence: B3LYP, of the electrons alone, at long wavelengths; in size", "refractive index: B3LYP, of the electrons alone, at long wavelengths"], "in_general": "Perturbation theory gives the electronic permittivity and, except in most magnets, the Born charges. Where it can't take the ground state's functional, another stands in. Harmonic vibrations give the ions' part. Against measurements, r²SCAN's electronic permittivity was typically 5% off (HSE06's 2%), at worst 31% high or 66% low, and the top frequency 3%. Across 120 crystals, r²SCAN's static permittivity was typically 4% off below 20, and 21% above. Our DFT code gives the electrons' response and force constants. A repeat uses VASP. Our own scripts take slopes where runs give only forces or Berry phases, impose symmetry and sum rules, find the modes, and apply Gonze and Lee's formulas."}, "caution": "Some of these results are doubtful; see the notes after them.", "values": {"electronic_permittivity": 2.81, "static_permittivity": 4.7, "refractive_index": 1.677, "birefringence": 0.414, "lowest_optical_vibration_at_Γ_in_cm⁻¹": 88, "highest_vibration_at_Γ_without_the_longitudinal_shift_in_cm⁻¹": 197, "highest_vibration_at_Γ_with_the_longitudinal_shift_in_cm⁻¹": 204}, "structure": {"cell": {"a": 3.846, "c": 9.086}, "sites": [["Co", "1a", 0, 0, 0], ["Br", "2d", "1/3", "2/3", 0.1578]], "relaxed_in": "B3LYP", "starting_structure": "a calculated one from the Materials Project"}, "notes_on_the_results": {"notes": ["Our DFT code calculated the response to a field and the vibrations at Γ by perturbation theory in B3LYP, for the relaxed crystal, in its magnetic order.", "Electronic permittivity ε∞, with the ions held: 3.25 in the plane of a and b and 1.93 along c, with a mean of 2.81. Well below the gap and above the vibrations, the mean gives a refractive index of 1.677, and the birefringence is 0.414, with the lower index for a field along c.", "Born charges in e, as means over directions: Co +1.93 (principal values +0.76, +2.51 and +2.51), Br −0.96 (principal values −1.26, −1.26 and −0.38).", "Static permittivity, with the ions free and the cell held: 6.00 in the plane of a and b and 2.08 along c, with a mean of 4.69. Of the 1.88 that the ions add to the mean, 1.83 comes from the vibration at 150 cm⁻¹ (kinetic energy 73% Co and 27% Br). The polar vibrations' mean frequency, weighted by what each adds and taken over inverse squares, is 151 cm⁻¹.", "Optical vibrations at Γ, without the longitudinal shift, in cm⁻¹: 88 (×2), 147, 150* (×2), 197*. Those marked * are infrared-active. The lowest one's kinetic energy is 100% Br, and the highest one's 73% Co and 27% Br. With the field that a long polar wave brings, the highest frequency in any direction is 204 cm⁻¹."], "on_the_method": {"caveats": ["Its layers, chains or molecules are all but unbound in this functional, so its volume probably depends on where the relaxation stopped."]}}, "run_times": {"this_calculation": ["Our DFT code, B3LYP DFPT Γ-point phonons with their ground state (3 atoms, 144 k-points, spin-polarised): 4.4 min on 32 vCPUs (AMD EPYC).", "Our DFT code, B3LYP single point (3 atoms, 50 k-points, spin-polarised): 14 s on 16 vCPUs (Intel Xeon).", "Our DFT code, B3LYP DFPT permittivity and Born charges with their ground state (3 atoms, 50 k-points, spin-polarised): 67 s on 16 vCPUs (Intel Xeon).", "Our DFT code, B3LYP DFPT permittivity and Born charges with their ground state (3 atoms, 144 k-points, spin-polarised): 2.7 min on 32 vCPUs (Intel Xeon).", "Together these used 4.1 vCPU-hours."]}}